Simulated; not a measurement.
{"formula": "BaMg3Pd2", "space_group": "Cmcm", "property": "orbital make-up of the electronic states", "method": {"name": "r²SCAN, with Löwdin's projections of the states", "program": "our DFT code", "known_error": "In our tests on 61 crystals, our DFT code and VASP agreed within 0.05 eV on a centre and 1 point on a share nine times in ten, but another choice of orbitals often changes a share by 10 to 60% of itself, and typically moves a centre by 0.1 eV, or by 0.3 for an early metal's d and 0.7 for a metal's p."}, "notes": ["Our DFT code projects the states on free atoms' orbitals, made orthogonal by Löwdin's method, and our own script averages over energy, so counts and shares are approximate.", "A shell's centre is the mean energy of the middle 80% of its filled states, over all its element's atoms, and its marks are the means around their 10% and 90% points. Its count includes its share of the bonds, so a formally empty shell has one too.", "Energies are from the Fermi level, and states are counted down to −12 eV, or −17 for Ba 5p. A shell may have gaps between its marks, so its centre is a mean and needn't be a level. Weight in a distant band can pull a mark far out, and the centre too.", "Densities of states are of both spins, and are converged to about 5%, except beside narrow peaks and in dips. Those at the Fermi level are averaged over about 0.1 eV, so beside a steep edge they take in its tail.", "The empty d shell of Ba is projected on for the shares, and not for the counts.", "The d shell of Ba is wide enough to take in part of the neighbours' states, so its weight at the Fermi level can be too high.", "These states are calculated without spin–orbit coupling, which would split Ba 5p."], "caution": "Some of these results are doubtful; see the notes after them.", "values": {"filled_shells": {"Ba 5p": {"electrons_per_atom": 6.0, "centre_eV": -14.27, "lower_mark_eV": -14.5, "upper_mark_eV": -14.1}, "Pd 4d": {"electrons_per_atom": 9.7, "centre_eV": -3.07, "lower_mark_eV": -3.9, "upper_mark_eV": -2.1}}, "states_at_the_fermi_level_per_eV_per_atom": 0.57, "mean_states_per_eV_per_atom_in_ranges_from_the_fermi_level": {"−1.5 to 0 eV": 0.39, "−0.3 to 0 eV": 0.55, "0 to 0.3 eV": 0.6, "0 to 1.5 eV": 0.55}, "shares_at_the_fermi_level_percent": {"Ba 5d": 41, "Pd 4d": 8, "the rest": 52}, "states_at_the_fermi_level_per_eV_per_atom_of_its_element": {"Ba 5d": 1.39, "Pd 4d": 0.13}}, "structure": {"cell": {"a": 11.194, "b": 8.561, "c": 5.868}, "sites": [["Ba", "4c", 0, 0.1482, 0.25], ["Mg", "4c", 0, 0.5534, 0.25], ["Mg", "8g", 0.203, 0.7743, 0.25], ["Pd", "8e", 0.3011, 0, 0]], "relaxed_in": "r²SCAN", "starting_structure": "a calculated one from the Alexandria database"}, "ground_state": {"method": "r²SCAN", "program": "our DFT code", "energy_above_hull_meV_per_atom": 56, "magnetic_order": "none"}, "notes_on_the_results": {"notes": ["Within 1.5 eV of the Fermi level the density of states, per eV and atom and averaged over about 0.1 eV, is highest (0.66) at +0.30 eV. Within 1.5 eV of the Fermi level it is lowest (0.23) at −0.80 eV.", "The rest of the states lies in shells that aren't named, such as most elements' outer s, or in no orbital, as between the atoms. At the Fermi level it is so large that the named shells are a poor description. Most metals' empty p shells aren't projected on, so their neighbours' counts and shares take in part of that weight."]}, "run_times": {"this_property": ["Our DFT code, r²SCAN single point with density of states, 2 runs (12 atoms, 150 k-points, 1,100-point k-mesh for the density of states): 26 to 27 s each on 16 vCPUs (AMD EPYC).", "Of these, the runs added for the analysis of the shells (methods run: r²SCAN) used 7.2 vCPU-minutes.", "Of these, the runs added for the analysis of the Fermi level (methods run: r²SCAN) used 6.9 vCPU-minutes.", "A calculation may also rest on runs that weren't added for it."]}}